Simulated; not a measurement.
{"formula": "URhIn", "space_group": "P-62m", "property": "magnetic ground state among collinear orders", "method": {"name": "r²SCAN", "program": "our DFT code", "known_error": "On compounds of Ce, Yb and the actinides in our tests, it told rightly whether a magnet has a net moment or is an antiferromagnet in 29 of 41, and gave moments to 30 of 43 that have no magnetic order."}, "notes": ["The moments are spins alone, and a site's is that within a sphere whose radius is about 0.4 of its atom's shortest bond.", "A label such as Rh1 counts that element's sites, in the structure's order.", "The values with spin–orbit coupling rest on a further run, with no atom moved and the spins started along c. All the others leave it out.", "A partly filled 5f shell has several states in r²SCAN, and a calculation can end in one that is up to 0.1 eV per atom above the lowest, with another gap and another ranking of the magnetic orders. In our tests, r²SCAN's volumes for metals with moments on uranium ran from 4% too small to 7% too large.", "The moments on uranium are the spins alone, without the orbital moment, which opposes the spin and is usually as large or larger. The real moments on uranium, and their order, may be quite different, and in many such metals they vanish.", "The fillings of the 5f orbitals in these states weren't compared, so some of the difference between them may not be a coupling of the spins.", "DFT can miss strong correlation in the 5f bands of uranium, so the real states at the Fermi level may be quite different.", "r²SCAN can give a metal moments that are too large, or that the real one lacks, and can choose the wrong order."], "caution": "Some of these results are doubtful; see the notes after them.", "values": {"magnetic_order": "antiferromagnetic", "kind_of_order_is_decided_in_this_method": true, "net_moment_μB_per_formula_unit": 0.0, "site_moments_μB": {"U": [2.27, -2.27, 2.16, -2.16], "Rh1": [0.19, -0.19]}, "with_spin_orbit": {"sizes_of_spin_moments_μB": {"U": 1.99, "Rh": {"from": 0.0, "to": 0.18}}}, "without_it_on_the_same_k_points": {"sizes_of_spin_moments_μB": {"U": {"from": 2.15, "to": 2.26}, "Rh": {"from": 0.0, "to": 0.19}}}, "list_of_orders": [{"order": "the ground state's order (spins opposed in 2/3 of the U–U pairs at 3.87 Å, all at 4.03 Å and none at 5.35 Å)", "energy_meV_per_magnetic_atom": -32}, {"order": "spins opposed in 2/3 of the U–U pairs at 3.87 Å, all at 4.03 Å and 2/3 at 5.35 Å", "energy_meV_per_magnetic_atom": -17.7}, {"order": "parallel spins", "energy_meV_per_magnetic_atom": 0}, {"order": "spins opposed in 1/3 of the U–U pairs at 3.87 Å, none at 4.03 Å and 2/3 at 5.35 Å", "energy_meV_per_magnetic_atom": 1.0}]}, "structure": {"cell": {"a": 7.492, "c": 3.949}, "sites": [["U", "3f", 0.4144, 0, 0], ["Rh", "1a", 0, 0, 0], ["Rh", "2d", "1/3", "2/3", 0.5], ["In", "3g", 0.749, 0, 0.5]], "relaxed_in": "r²SCAN", "starting_structure": "a calculated one from the Materials Project"}, "ground_state": {"method": "r²SCAN", "program": "our DFT code", "energy_above_hull_meV_per_atom": 20}, "repeats": [{"of": "relaxation and ground state", "report": ["VASP relaxed URhIn again in r²SCAN, from our DFT code's structure but with its own starting spins, with VASP's own PAW files and energies of the elements. Our DFT code's values are in brackets.", "It has space group P-62m, with a = 7.490 Å (7.492 Å), c = 3.945 Å (3.949 Å), and no atom shifted by more than 0.003 Å within the cell.", "Formation energy: −0.544 eV per atom (−0.529).", "Volume: 21.30 Å³ per atom (21.33).", "Gap: 0.00 eV (0.00).", "Net moment: 0.00 μB per formula unit (0.00).", "Largest site moment: 2.23 μB (2.27).", "Magnetism: antiferromagnetic, with no net moment. Spins are opposed in 2/3 of the U–U pairs at 3.91 Å and in all at 3.95 Å. The moments within atomic spheres, whose radii are about 0.4 of each atom's shortest bond and so grow with it, are U ±2.23 and ±2.18; Rh1 ±0.10 μB.", "This is the lowest state found from eight collinear starts (one more did not converge). On the structure relaxed from parallel spins, rougher runs with fewer k-points give the states these energies in meV per U, by the share of U–U pairs that are opposed: this order (2/3 at 3.87 Å, all at 3.99 Å, 2/3 at 5.38 Å and 2/3 at 7.44 Å), −52; 2/3 at 3.87 Å, all at 3.99 Å, none at 5.38 Å and 2/3 at 7.44 Å, −52; 2/3 at 3.87 Å, all at 3.99 Å, 2/3 at 5.38 Å and none at 7.44 Å, −35; parallel, 0; all at 3.87 Å, none at 3.99 Å, none at 5.38 Å and 2/3 at 7.44 Å (0.3 μB on only 2/3 of the U), +448. With each relaxed and with the full k-points, this state lies 62 meV per U below parallel spins. The list leaves out further states, from +4.8 up.", "The fillings of the 5f orbitals in these states weren't compared, so some of the difference between them may not be a coupling of the spins. A test from parallel spins can end in the filling that they have here, and so can't rule that out.", "This order strains the crystal by up to 0.9% and shifts atoms by up to 0.06 Å, which is averaged out in the structure above."], "run_times": {"this_calculation": ["VASP, r²SCAN single point, 6 runs (9 atoms, light settings): from 8.4 min (45 k-points, spin-polarised) to 64 min (250 k-points, spin-polarised) on 4 vCPUs (Intel Xeon), summing to 3.0 h.", "VASP, r²SCAN single point, 9 runs (spin-polarised): from 13 min (9 atoms, 270 k-points) to 5.4 h (18 atoms, 162 k-points, light settings) on 16 vCPUs, summing to 22 h.", "The learned potential PET-OMat, finite-difference Hessian to precondition DFT's relaxation, 4 runs: from 9 s to 14 s (both of those: 18 atoms) on 4 vCPUs, summing to 45 s.", "VASP, r²SCAN relaxation (9 atoms, 128 k-points, spin-polarised, 3 steps): 17 min on 16 vCPUs (Intel Xeon).", "VASP, r²SCAN relaxation, 2 runs (18 atoms, spin-polarised): 3.9 h (135 k-points, 3 steps) and 3.9 h (72 k-points, 12 steps) on 32 vCPUs (AMD EPYC).", "VASP, r²SCAN single point, unfinished, 2 runs (18 atoms, spin-polarised): 6.0 h (162 k-points, light settings) and 6.0 h (135 k-points) on 16 vCPUs.", "VASP, r²SCAN relaxation, with its SCF unconverged, 2 runs (18 atoms, 72 k-points, spin-polarised): 2.6 to 3.8 h each on 32 vCPUs.", "VASP, check of an input that wasn't run, unfinished: 3 s on 32 vCPUs (Intel Xeon).", "VASP, r²SCAN single point with band energies (18 atoms, 135 k-points, bands at 76 k-points, spin-polarised): 3.3 h on 32 vCPUs (AMD EPYC).", "Together these used 1111 vCPU-hours."]}}], "notes_on_the_results": {"notes": ["By their coarse meshes of k-points, the list's energies can be several meV off.", "Spins are opposed in 2/3 of the U–U pairs at 3.91 Å and in all at 3.95 Å.", "This is the lowest state found from eight collinear starts. The list's distances and energies, per U, are from rougher runs with fewer k-points, on the structure relaxed from parallel spins. With the two compared states relaxed and with the full k-points, this state lies 34 meV per U below parallel spins. The list leaves out further states, from +2.3 up.", "In its magnetic order, a distortion strains the crystal by up to 0.3% and shifts atoms by up to 0.04 Å, which is averaged out in the structure that is given."]}}